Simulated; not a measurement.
{"formula": "ZrSe3", "space_group": "P2_1/m", "property": "a U for most anions' p and metals' d shells, and the gap", "method": {"name": "ACBN0, starting from the crystal as relaxed in r²SCAN+rVV10", "program": "Octopus 16.4; Quantum ESPRESSO 7.5", "run_in": "PBEsol+U by ACBN0", "as_run": ["Octopus calculated a U, less its J, for each shell below, from its own orbitals and occupations by ACBN0, self-consistently in PBEsol, without spin or spin–orbit coupling and with no atom moved."], "by_quantity": ["band gap: PBEsol with ACBN0's U's"], "in_general": "ACBN0 gives most anions' p shells and most metals' filled or filling d shells a U, from their Hartree–Fock energy, self-consistently in PBEsol without spin–orbit coupling. Its orbitals aren't orthogonalised, which can change gaps by 1 eV. A magnet starts from its ground state's order, and its orbitals' states aren't searched. On 67 crystals, four magnetic, our tests missed measured gaps by 0.5 eV on average, and by up to 2.4. Octopus calculates the U's and the bands, and Quantum ESPRESSO checks the gap with the same U's. Our own scripts read the gaps from them."}, "notes": ["Octopus calculated a U, less its J, for each shell below, from its own orbitals and occupations by ACBN0, self-consistently in PBEsol, without spin or spin–orbit coupling and with no atom moved.", "The band edges were sought on the k-mesh, and at the ground state's own edges and nearest valleys."], "values": {"band_gap_by_ACBN0_in_eV": 0.89, "mean_U_of_the_most_electronegative_anion's_p_shell_by_ACBN0_in_eV": 4.7}, "structure": {"cell": {"a": 5.438, "b": 3.762, "c": 9.494, "beta": 97.56}, "sites": [["Zr", "2e", 0.2144, 0.25, 0.3435], ["Se", "2e", 0.0446, 0.25, 0.8267], ["Se", "2e", 0.6141, 0.25, 0.8326], ["Se", "2e", 0.737, 0.25, 0.4456]], "relaxed_in": "r²SCAN+rVV10", "starting_structure": "a measured one from the Crystallography Open Database"}, "notes_on_the_results": {"notes": ["Hubbard U: Zr 4d 0.51, Se1 4p 4.63, Se2 4p 4.54 and Se3 4p 4.80 eV. No other shell gets one. A state counts towards a U by its share on that shell, so the U is smaller, often by half, where the shell's band mixes with another.", "Band gap: those U's give 0.89 eV (Quantum ESPRESSO, which checks it, gives 0.94 eV). It is indirect, and the least direct one is 1.14 eV. In plain PBEsol, on the same structure, the gap is 0.26 eV."]}, "run_times": {"this_calculation": ["Octopus, PBEsol ACBN0 self-consistent DFT+U ground state with a second run without U (8 atoms, 32 k-points, 22×32×56 real-space grid): 12 min on 16 vCPUs (AMD EPYC)."]}}